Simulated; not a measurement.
{"material": "amorphous La₆₀Hf₄₀ oxide", "nominal_atomic_percent": {"Hf": 14.81, "La": 22.22, "O": 62.96}, "how_its_cells_were_made": "The learned potential PET-MAD-S 1.6 cooled 6 melts of about 99 atoms (starting temperature 4400 to 4500 K) at 97 to 300 K/ps, with its pressure corrected to DFT's, to 45% of their starting temperature, and then to 300 K in a few ps. VASP, in r²SCAN+rVV10 without spin, then relaxed each glass's atoms and volume at 0 K. Springs kept the hot anions from pairing. So fast a quench leaves more disorder than a real glass has, and the composition may really crystallise or unmix.", "cells": 6, "density": {"method": "The volume that VASP's r²SCAN+rVV10 gave after the learned potential's quench.", "known_error": "It was 4% from the measured density (root mean square) in 45 oxide glasses and dense films.", "g_per_cm3": 7.32}, "thermal_conductivity": {"method": "Calculated by the harmonic theory of Allen and Feldman, in r²SCAN+rVV10 without spin, by our plane-wave PAW DFT code. That relaxed each cell's atoms again at its volume, to 0.003 eV/Å, and found its force constants by perturbation theory, at 500 eV and Γ. They were interpolated to 4×4×4 wavevectors, with the long-ranged forces of the Born charges. A mode's diffusivity sums its couplings to the others by the heat flux, and we gave that sum's delta function a Gaussian's standard deviation of 0.88 to 0.91 meV, which is four spacings of the lower half of the modes. The modes have Bose–Einstein statistics, and the structure is frozen at every temperature. Anharmonicity, the long free paths of sound waves, any electrons' heat and a film's interfaces are left out.", "known_error": "It usually reads low, and it failed its check on films. For about 55 bulk oxide glasses at room temperature, it gave a median 0.8 of the measured value, and 0.65 to 1.1 for eight in ten. About a quarter of those were measured as diffusivities, which we multiplied by our own heat capacities. For 19 oxide and nitride films the median was 0.8 too, but that range was 0.5 to 1.6, and it predicted the changes between one laboratory's films no better than assuming none. In–Zn and In–Ga–Zn oxides read 0.45 to 0.75, and no oxide of Hf or Zr could be checked. Other temperatures are nearly unchecked, and the cold values can be much lower still, as Si₃N₄'s was at 100 K.", "numerical_tests": "In tests on three to fourteen oxide cells each, other k-points, a higher cutoff or HSE06 moved the value at 300 K by under 2%. Twice the atoms moved Al₂O₃'s by 2%, and SiO₂'s by −1 ± 8%. VASP's force constants, with our own sum, agreed within 3% in two cells.", "cautions": ["Some of these results are doubtful; see the notes after them."], "at_300_k_w_per_m_k": 0.745, "its_standard_error_over_the_cells": 0.01, "by_cell_at_300_k_w_per_m_k": {"1": 0.735, "2": 0.735, "3": 0.714, "4": 0.764, "5": 0.742, "6": 0.78}, "thermal_diffusivity_at_300_k_mm2_per_s": 0.336, "by_temperature_w_per_m_k": {"100 K": 0.416, "150 K": 0.55, "200 K": 0.642, "250 K": 0.703, "300 K": 0.745, "400 K": 0.794, "500 K": 0.82, "600 K": 0.835}, "notes_on_the_results": {"cautions": ["In cells 2 and 3, some interpolated modes away from Γ are imaginary, and are left out."]}}, "minimum_thermal_conductivity": {"method": "Cahill and Pohl's formula, for comparison, with the speeds of sound from Voigt's averages of VASP's r²SCAN+rVV10 elastic constants. For those a learned potential proposed how the ions follow a strain.", "known_error": "For about 75 oxides and nitrides, the value at 300 K was a median 1.0 times the measured one, and 0.7 to 1.6 for eight in ten. Such cells' Young's moduli average about a fifth under the measured ones, so the speeds are probably a tenth low.", "longitudinal_and_transverse_speeds_km_per_s": [4.39, 2.17], "at_300_k_w_per_m_k": 0.73, "at_high_temperature_w_per_m_k": 0.79}, "thermodynamics": {"method": "Our harmonic sums over the same r²SCAN+rVV10 modes of our DFT code, at constant volume.", "known_error": "They weren't checked against measurements. They leave out anharmonicity, expansion, the glass transition and the configurational entropy.", "heat_capacity_j_per_g_k": {"100 K": 0.147, "150 K": 0.208, "200 K": 0.252, "250 K": 0.282, "300 K": 0.302, "400 K": 0.328, "500 K": 0.341, "600 K": 0.35}, "vibrational_entropy_at_300_k_j_per_k_and_mole_of_atoms": 24.3, "zero_point_energy_mev_per_atom": 55.9}, "vibrations": {"method": "Our sums over the same harmonic r²SCAN+rVV10 modes and Allen–Feldman diffusivities of our DFT code, with the cells pooled. A participation ratio is 1 where all atoms share a mode's energy equally.", "known_error": "They weren't checked against measurements. In four cells of various glasses, VASP's wavenumbers agreed within about 5 cm⁻¹ (root mean square). So small a cell describes the lowest band poorly, and overstates a localised mode's participation ratio.", "columns": ["per cent of the modes", "their mean diffusivity in mm²/s", "per cent of the conductivity at 300 K", "their mean participation ratio at Γ", "per cent of the infrared intensity at Γ, by the Born charges of every cell"], "by_wavenumber_per_cm": {"0 to 50": [3.1, 0.698, 7.8, 0.2, 0.3], "50 to 100": [11.3, 0.458, 18.6, 0.27, 1.6], "100 to 150": [12.6, 0.387, 17.2, 0.3, 3.5], "150 to 200": [10.5, 0.302, 10.9, 0.36, 6.6], "200 to 250": [8.9, 0.237, 6.9, 0.38, 12.1], "250 to 300": [8.8, 0.288, 8.0, 0.34, 21.3], "300 to 350": [8.3, 0.314, 7.7, 0.32, 16.1], "350 to 400": [7.4, 0.306, 6.4, 0.32, 12.4], "400 to 450": [6.2, 0.284, 4.6, 0.29, 7.6], "450 to 500": [5.9, 0.294, 4.1, 0.27, 5.8], "500 to 550": [5.3, 0.3, 3.5, 0.27, 5.0], "550 to 600": [4.2, 0.286, 2.4, 0.24, 3.7], "600 to 650": [2.6, 0.256, 1.2, 0.19, 1.9], "650 to 700": [2.1, 0.126, 0.4, 0.14, 0.8], "700 to 750": [2.2, 0.063, 0.2, 0.1, 0.8], "750 to 800": [0.7, 0.02, 0.0, 0.05, 0.3], "800 to 850": [0.1, 0.002, 0.0, 0.03, 0.0]}}, "dielectric_response": {"method": "Perturbation theory in r²SCAN+rVV10 by our DFT code, on a shifted 2×2×2 mesh, with the ions' part from the harmonic modes at Γ. One soft mode can dominate that part in a cell, so these are medians over every cell.", "known_error": "These weren't themselves checked against measurements. In 356 oxide cells both constants were a median 2% above those of a method in VASP, whose static constant erred by about 25% against measured oxides. That one was 1.6 to 1.8 times too high for five of nine films with much La or Zr, and only 0.4 to 0.6 of the four highest measured constants, those of Nb₂O₅, SrTa₂O₆, LaLuO₃ and a bismuth borate.", "electronic_dielectric_constant": 4.24, "static_dielectric_constant": 24.5, "mean_born_charges_e": {"Hf": 4.74, "La": 4.14, "O": -2.58}}, "notes_on_the_results": {"remarks": ["2 of the 6 melts showed Bragg peaks at first, and ended amorphous only when cooled again, faster."]}, "run_times": ["r²SCAN+rVV10 relaxation, perturbation theory with a field and Allen–Feldman sums in our DFT code, 6 runs (97 to 100 atoms): 792 to 915 s each on 16 vCPUs (AMD EPYC)."]}